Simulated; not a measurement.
{"formula": "Bi2CoRuO8", "space_group": "Cmmm", "property": "magnetocrystalline anisotropy and orbital moments", "method": {"name": "r²SCAN with spin–orbit coupling, by second variation with a local stand-in for r²SCAN's exchange–correlation kernel in the spins' response", "program": "dft", "known_error": "On insulators with first-row d³ or high-spin d⁵ ions in our tests, it missed the measured anisotropy by up to 0.35 meV per magnetic atom."}, "notes": ["The finest k-mesh has 1,024 points, with 164 empty bands and a smearing of 0.1 eV.", "An element's sites are numbered as they come in the structure.", "The remaining notes are on the crystal's structure and ground state.", "The magnetic orders were compared without spin–orbit coupling, which is strong on Ru, and can change which is lowest.", "r²SCAN+U can choose the wrong magnetic order, or give one to a crystal that really has none."], "caution": "Some of these results are doubtful; see the notes after them.", "structure": {"cell": {"a": 6.673, "b": 6.637, "c": 6.667}, "sites": [["Bi", "4k", 0, 0, 0.247], ["Co", "2b", 0.5, 0, 0], ["Ru", "2c", 0.5, 0, 0.5], ["O", "4g", 0.2044, 0, 0], ["O", "4h", 0.2072, 0, 0.5], ["O", "8n", 0, 0.3181, 0.2653]], "relaxed_in": "r²SCAN+U (U = 2.3 eV on Co)", "starting_structure": "a calculated one from the Alexandria database"}, "values": {"anisotropy_constant_MJ_per_m3": null}, "ground_state": {"method": "r²SCAN+U", "program": "dft", "energy_above_hull_meV_per_atom": 76, "magnetic_order": "antiferromagnetic"}, "notes_on_the_results": {"notes": ["None of the figures below is given as a value, since r²SCAN loses the gap that the crystal has in its ground state.", "Spin–orbit coupling is added to the collinear state by second variation. In r²SCAN the spin moments within atomic spheres are Co ±2.47, Ru ±1.22, O2 ±0.06, O3 ±0.07 μB. This calculation leaves out the U, so its moments and gap differ from the ground state's. The magnetic atoms are taken to be those of Co and Ru.", "The easiest direction comes out as [−0.06 1 0]. Spins along c cost 1.19 meV per magnetic atom more, and along [1 0.06 0], the hardest, 1.45. The barrier between the first two is K = 2.59 MJ/m³, to within about 0.09 from the k-points and their smearing. The order has less symmetry than the crystal, and this is for the domain whose spins are reversed by the shortest step along [110] and kept by that along [1 −1 0].", "Orbital moments within atomic spheres, in second variation, with the spins along [−0.06 1 0] and then along c, and positive where parallel to the atom's spin: Co 0.075 and 0.075; Ru 0.006 and −0.011; O1 −0.002 and 0.000; O2 0.001 and 0.006; O3 0.004 and −0.001 μB.", "In the calculated order, spins are opposed in all of the Co–Ru pairs at 3.33 Å and in half of the Co–Co pairs at 4.71 Å. The real crystal's pattern can be another.", "The remaining notes are on the crystal's structure and ground state.", "In its magnetic order, a distortion shifts atoms by up to 0.03 Å, which is averaged out in the structure that is given.", "The crystal has moments on Ru, which has no U, and in our tests on such compounds so narrow a gap in r²SCAN+U was typically a seventh of HSE06's."]}, "run_times": {"this_property": ["r²SCAN single point with force-theorem magnetic anisotropy, 3 runs (24 atoms, spin-polarised): from 66 s (64 k-points) to 5.2 min (128 k-points, 1,024-point k-mesh for the non-self-consistent bands) on 16 vCPUs (AMD EPYC), summing to 7.8 min.", "pymatgen, Ewald sums of magnetic dipoles: 1 s on 4 vCPUs (Intel Xeon).", "Together these used 2.1 vCPU-hours."]}}